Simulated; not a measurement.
{"formula": "Ba2LuIrO6", "space_group": "Fm-3m", "property": "surface energy and work function", "of": {"face": "(1 1 1)", "termination": "half a plane of Lu, with BaO3 at 1.24 Å beneath it as cut"}, "method": {"name": "r²SCAN on a slab", "program": "dft", "known_error": "In our r²SCAN tests on four faces of Fe and Ni, work functions were 0.25 to 1.0 eV too low, and Fe's mean surface energy matched measurement; other magnets' are untested."}, "notes": ["The slab was started in the crystal's magnetic order, and no other was tried at the face.", "The surface stress is rough: in our test on one face of a metal, it went from 0.8 to 1.9 N/m with the mesh and the thickness.", "The moments are sizes, for each element's outermost atoms, however deep those lie. Each is within a sphere whose radius is about 0.4 of its atom's shortest bond, so a change in that bond at the face changes the value by that alone.", "The cut leaves half of one plane on each side, and a face that ends in a whole plane can have very different values.", "The cut breaks 20.2 Ba–O (2.93 Å) and 10.1 Lu–O (2.17 Å) bonds per nm², for the two new faces together.", "The slab is bare and stoichiometric. A learned potential (PET-OMat) chose its cut and starting positions, from which r²SCAN relaxed it. A reconstruction may have been missed, and no other thickness was tried.", "The values leave out spin–orbit coupling.", "The remaining notes are on the crystal's structure and ground state.", "Without a U, r²SCAN can turn an insulating oxide or halide with moments into a metal.", "The magnetic orders were compared without spin–orbit coupling, which is strong on Ir, and can change which is lowest.", "r²SCAN can give a metal moments that are too large, or that the real one lacks, and can choose the wrong order."], "caution": "The crystal's structure or ground state is in some doubt; see the notes after the results.", "structure": {"cell": {"a": 8.285}, "sites": [["Ba", "8c", 0.25, 0.25, 0.25], ["Lu", "4a", 0, 0, 0], ["Ir", "4b", 0.5, 0.5, 0.5], ["O", "24e", 0.2623, 0, 0]], "relaxed_in": "r²SCAN", "starting_structure": "a calculated one from the Open Quantum Materials Database", "slab": {"atoms": 60, "thickness_A": 14.3, "surface_cell": {"a": 5.86, "b": 10.15, "gamma": 90.0}}}, "values": {"surface_energy_J_per_m2": 1.58, "work_function_eV": 1.79, "tensile_surface_stress_averaged_over_directions_N_per_m": 0.2, "outer_atoms_move_out_from_slab_middle_A": {"Lu": -0.23}, "moment_within_spheres_of_topmost_atoms_μB": {"Ir": 0.76}, "their_moment_within_spheres_in_the_crystal_μB": {"Ir": 0.84}}, "ground_state": {"method": "r²SCAN", "program": "dft", "energy_above_hull_meV_per_atom": 0, "magnetic_order": "ferromagnetic"}, "notes_on_the_results": {"notes": ["Another cut of this face gives 1.7 J/m², as the mean of its two sides.", "The remaining notes are on the crystal's structure and ground state.", "The Ir ions lie on a symmetry axis and, by a rough count from the net moment, may have their d level partly filled. Uniform strains that split it led to no clearly lower state, but no run started from a Jahn–Teller distortion that alternates from ion to ion. So r²SCAN could have missed a gap that needs such a distortion, or an order of the orbitals or charges.", "By the formula's charges, its Ir has four 5d electrons, and in an octahedron spin–orbit coupling usually leaves such an ion with no moment (J = 0). So the real crystal may well have no moments on Ir, and no order of them. In our tests K₂OsBr₆ and Ba₂YIrO₆ kept their moments even with the coupling, though both are really non-magnetic (Warzanowski et al., doi:10.1103/PhysRevB.108.125120, 2023; and Hammerath et al., arXiv:1707.06027, 2017)."]}, "run_times": {"this_property": ["The learned potential PET-OMat, first guess at the structure, which DFT may not use (10 atoms): 8 s on 4 vCPUs (AMD EPYC).", "The learned potential PET-OMat, screening and relaxations of candidate slabs, 3 runs (at most 96 atoms): from 67 s (1 face) to 2.9 min (7 faces) on 16 vCPUs (AMD EPYC), summing to 5.5 min.", "r²SCAN relaxation in a fixed cell, 4 runs (spin-polarised, cell with vacuum): from 62 s (30 atoms, 49 k-points, 6 steps) to 4.5 min (60 atoms, 28 k-points, 7 steps) on 16 vCPUs (AMD EPYC), summing to 9.0 min.", "r²SCAN single point, 8 runs (spin-polarised): from 49 s (10 atoms, 1,600 k-points) to 3.8 min (60 atoms, 60 k-points, cell with vacuum) on 16 vCPUs (AMD EPYC), summing to 14 min.", "Together these used 7.6 vCPU-hours.", "These runs were for 4 cuts of its faces together."]}}